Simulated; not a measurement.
{"material": "W(110) on Ta-ended TaN(0001) (tungsten carbide structure)", "family": "metal films on conducting carbides and nitrides", "design": {"metal": "W(110)", "substrate": "theta-TaN(0001):Ta"}, "interface": "W(110) on Ta-ended TaN(0001) (tungsten carbide structure)", "metal_structure": "bcc", "model": "A clean film on a clean face, at 0 K. It is strained to a common cell with at least six of its atoms to a layer, and never to a smaller one or a multiple of that, even where the two lattices match, so it usually meets the face at many different sites. The work of adhesion is the work to part them, or twice the metal's surface energy if that is less. The contact angle follows from it by the Young–Dupré equation.", "method": "r²SCAN+rVV10 with PAW at 450 eV, in the DFT code. The learned potential PET-MAD searched for the face's reconstruction and the film's placing, and DFT relaxed the lowest that it found, with the ceramic's lower half held and the film's outer layers rigid. There is no dipole correction. Each material's crystal and surface energy, and an insulator's band edges, were calculated once beforehand, and aren't among this design's timed runs.", "check_against_measurements": {"summary": "The work of adhesion was compared with published wetting, mostly read at second hand (Samsonov 1980, Xiao 1996, Nicholas 1998, Frage 2002, and others). Nearly all is of liquid drops, whose works were divided by 0.78, the median ratio of the liquids' measured tensions to the calculated surface energies. Only six pairs on these crystals were scored, too few for a verdict. Changes between Ag, Cu, Co and Ni on TiN were 0.89 J/m² off, against 1.68 for predicting none. The one change of substrate was 2.7 J/m² off, against a single doubtful angle for Co on ZrN, so the least change is supported only for a change of metal. On TiN and TiC, Ag, Cu, Co and Sn came out 0.5 to 1.2 J/m² too high. Pairs that reacted in the laboratory or were disputed were left out, though some are allowed here, such as Co on TiC. The angle was not scored, and the height is unchecked. Those six are all on the rock salt structure. Two that were found later, Cu on Mo₂C and Ag on Ti₂SnC, were missed by 0.1 and 0.2 J/m². The second was calculated to wet fully, so its value is just twice silver's surface energy. The other structures are unchecked, as are films of Sb, Bi and compounds.", "properties": {"work of adhesion": {"bar": "missed, with an error in a change of 1.30 J/m² where at most 0.45 was allowed, on 4 independent changes where 8 were needed", "least_change_taken_as_resolved": "1.5 J/m²"}}}, "warnings": ["This face's ending names its highest atoms, or an ionic crystal's highest cation, which needn't make up its whole outer plane."], "work_of_adhesion_J_per_m2": 6.88, "work_to_part_J_per_m2": 6.88, "work_to_part_before_sides_relax_J_per_m2": 7.02, "work_to_part_by_PET_MAD_J_per_m2": 7.06, "contact_angle_degrees": 41, "metal_surface_energy_J_per_m2": 3.91, "ceramic_surface_energy_mean_of_both_faces_J_per_m2": 4.51, "first_layer_above_highest_ceramic_atom_angstrom": 2.38, "first_layer_to_nearest_ceramic_atom": {"W–Ta": {"least_angstrom": 2.75, "mean_angstrom": 2.78}, "W–N": {"least_angstrom": 3.88, "mean_angstrom": 3.95}}, "in_the_top_angstrom_of_a_cell_of_the_bare_face": "1 Ta", "area_angstrom2": 96.6, "film_principal_strains": [0.003, -0.0261], "angle_as_laid_between_film_shortest_in_plane_bond_and_face_shortest_repeat_degrees": 0.0, "k_mesh": [4, 2, 1], "crystals": ["TaN is indexed in P-6m2, with a = 2.930 Å, c = 2.880 Å, as DFT relaxed it. It started from the Crystallography Open Database's entry 1538016, which PET-MAD relaxed first."], "structure_relaxed_by_PET_MAD": {"cell_angstrom": [[7.325, -2.537, 0.0], [1.465, 12.686, 0.0], [0.0, 0.0, 27.056]], "elements": ["Ta", "Ta", "Ta", "Ta", "Ta", "Ta", "Ta", "Ta", "Ta", "Ta", "Ta", "Ta", "Ta", "N", "N", "N", "N", "N", "N", "N", "N", "N", "N", "N", "N", "N", "Ta", "Ta", "Ta", "Ta", "Ta", "Ta", "Ta", "Ta", "Ta", "Ta", "Ta", "Ta", "Ta", "N", "N", "N", "N", "N", "N", "N", "N", "N", "N", "N", "N", "N", "Ta", "Ta", "Ta", "Ta", "Ta", "Ta", "Ta", "Ta", "Ta", "Ta", "Ta", "Ta", "Ta", "N", "N", "N", "N", "N", "N", "N", "N", "N", "N", "N", "N", "N", "W", "W", "W", "W", "W", "W", "W", "W", "W", "W", "W", "W", "W", "W", "W", "W", "W", "W", "W", "W", "W", "W", "W", "W", "W", "W", "W", "W", "W", "W", "W", "W", "W", "W", "W", "W", "W", "W", "W", "W", "W", "W", "W", "W", "W", "W", "W", "W", "W", "W", "W", "W", "W", "W", "W", "W"], "positions_angstrom": [[2.977, 10.15, 12.402], [5.85, 10.158, 12.4], [1.604, 7.586, 12.398], [4.524, 7.588, 12.408], [7.421, 7.603, 12.405], [2.967, 5.068, 12.389], [5.973, 5.058, 12.392], [1.341, 2.559, 12.393], [4.31, 2.555, 12.384], [7.294, 2.542, 12.379], [-0.062, 0.015, 12.4], [2.826, 0.023, 12.403], [5.73, 0.024, 12.4], [7.384, 5.906, 10.941], [2.985, 8.447, 10.938], [5.838, 3.376, 10.935], [1.476, 5.906, 10.94], [4.438, 5.902, 10.948], [7.274, 0.854, 10.922], [2.888, 3.383, 10.929], [5.833, -1.675, 10.924], [1.422, 0.865, 10.925], [4.343, 0.862, 10.922], [5.9, 8.452, 10.934], [1.485, 10.998, 10.926], [4.391, 11.006, 10.924], [2.939, 10.149, 9.495], [5.86, 10.151, 9.494], [1.481, 7.608, 9.498], [4.412, 7.608, 9.499], [7.339, 7.61, 9.496], [2.933, 5.073, 9.495], [5.87, 5.072, 9.497], [1.449, 2.542, 9.494], [4.382, 2.54, 9.493], [7.32, 2.538, 9.493], [-0.007, 0.004, 9.494], [2.916, 0.005, 9.494], [5.843, 0.005, 9.494], [7.325, 5.92, 8.089], [2.93, 8.458, 8.089], [5.86, 3.383, 8.089], [1.465, 5.92, 8.089], [4.395, 5.92, 8.089], [7.325, 0.846, 8.089], [2.93, 3.383, 8.089], [5.86, -1.692, 8.089], [1.465, 0.846, 8.089], [4.395, 0.846, 8.089], [5.86, 8.458, 8.089], [1.465, 10.995, 8.089], [4.395, 10.995, 8.089], [2.93, 10.149, 6.539], [5.86, 10.149, 6.539], [1.465, 7.612, 6.539], [4.395, 7.612, 6.539], [7.325, 7.612, 6.539], [2.93, 5.074, 6.539], [5.86, 5.074, 6.539], [1.465, 2.537, 6.539], [4.395, 2.537, 6.539], [7.325, 2.537, 6.539], [0.0, -0.0, 6.539], [2.93, -0.0, 6.539], [5.86, -0.0, 6.539], [7.326, 5.921, 5.5], [2.931, 8.458, 5.5], [5.861, 3.384, 5.5], [1.466, 5.921, 5.5], [4.396, 5.921, 5.5], [7.326, 0.846, 5.5], [2.931, 3.384, 5.5], [5.861, -1.691, 5.5], [1.466, 0.846, 5.5], [4.396, 0.846, 5.5], [5.861, 8.458, 5.5], [1.466, 10.995, 5.5], [4.396, 10.995, 5.5], [5.042, 3.776, 14.805], [2.357, 3.761, 14.808], [6.987, 1.209, 14.824], [5.768, 6.358, 14.836], [3.077, 6.359, 14.863], [7.724, 3.796, 14.834], [6.67, 8.862, 14.761], [3.907, 8.872, 14.769], [1.159, 8.881, 14.788], [7.636, 11.363, 14.776], [4.88, 11.373, 14.764], [2.114, 11.386, 14.758], [4.288, 1.195, 14.832], [3.043, 13.888, 14.807], [5.987, 2.499, 17.091], [3.275, 2.498, 17.081], [0.557, 2.495, 17.069], [6.794, 5.045, 17.076], [4.08, 5.04, 17.089], [1.371, 5.036, 17.095], [7.635, 7.586, 17.05], [4.912, 7.589, 17.063], [2.189, 7.588, 17.069], [8.498, 10.109, 17.042], [5.768, 10.114, 17.039], [3.037, 10.119, 17.041], [6.625, 12.642, 17.061], [3.9, 12.643, 17.052], [5.033, 3.769, 19.321], [2.312, 3.769, 19.321], [6.916, 1.231, 19.321], [5.87, 6.306, 19.321], [3.149, 6.306, 19.321], [7.753, 3.769, 19.321], [6.707, 8.843, 19.321], [3.986, 8.843, 19.321], [1.266, 8.843, 19.321], [7.544, 11.38, 19.321], [4.824, 11.38, 19.321], [2.103, 11.38, 19.321], [4.196, 1.231, 19.321], [2.94, 13.918, 19.321], [5.975, 2.5, 21.556], [3.254, 2.5, 21.556], [0.534, 2.5, 21.556], [6.812, 5.037, 21.556], [4.091, 5.037, 21.556], [1.371, 5.037, 21.556], [7.649, 7.574, 21.556], [4.928, 7.574, 21.556], [2.208, 7.574, 21.556], [8.486, 10.112, 21.556], [5.765, 10.112, 21.556], [3.045, 10.112, 21.556], [6.602, 12.649, 21.556], [3.882, 12.649, 21.556]]}, "structure_relaxed_by_DFT": {"cell_angstrom": [[7.325, -2.537, 0.0], [1.465, 12.686, 0.0], [0.0, 0.0, 27.056]], "elements": ["Ta", "Ta", "Ta", "Ta", "Ta", "Ta", "Ta", "Ta", "Ta", "Ta", "Ta", "Ta", "Ta", "N", "N", "N", "N", "N", "N", "N", "N", "N", "N", "N", "N", "N", "Ta", "Ta", "Ta", "Ta", "Ta", "Ta", "Ta", "Ta", "Ta", "Ta", "Ta", "Ta", "Ta", "N", "N", "N", "N", "N", "N", "N", "N", "N", "N", "N", "N", "N", "Ta", "Ta", "Ta", "Ta", "Ta", "Ta", "Ta", "Ta", "Ta", "Ta", "Ta", "Ta", "Ta", "N", "N", "N", "N", "N", "N", "N", "N", "N", "N", "N", "N", "N", "W", "W", "W", "W", "W", "W", "W", "W", "W", "W", "W", "W", "W", "W", "W", "W", "W", "W", "W", "W", "W", "W", "W", "W", "W", "W", "W", "W", "W", "W", "W", "W", "W", "W", "W", "W", "W", "W", "W", "W", "W", "W", "W", "W", "W", "W", "W", "W", "W", "W", "W", "W", "W", "W", "W", "W"], "positions_angstrom": [[2.982, 10.15, 12.382], [5.844, 10.161, 12.378], [1.622, 7.576, 12.386], [4.544, 7.59, 12.391], [7.435, 7.602, 12.388], [2.995, 5.043, 12.354], [5.986, 5.031, 12.368], [1.334, 2.568, 12.361], [4.312, 2.551, 12.348], [7.31, 2.528, 12.352], [-0.08, 0.024, 12.378], [2.802, 0.037, 12.379], [5.713, 0.041, 12.373], [7.399, 5.902, 10.946], [2.996, 8.445, 10.938], [5.847, 3.371, 10.909], [1.494, 5.902, 10.928], [4.458, 5.9, 10.942], [7.262, 0.848, 10.903], [2.884, 3.378, 10.902], [5.826, -1.676, 10.915], [1.412, 0.861, 10.91], [4.331, 0.856, 10.904], [5.906, 8.453, 10.927], [1.485, 10.999, 10.92], [4.387, 11.006, 10.916], [2.937, 10.146, 9.492], [5.856, 10.149, 9.49], [1.487, 7.603, 9.495], [4.417, 7.603, 9.496], [7.341, 7.605, 9.494], [2.936, 5.072, 9.487], [5.876, 5.069, 9.49], [1.444, 2.539, 9.483], [4.38, 2.538, 9.481], [7.319, 2.537, 9.484], [-0.013, 0.002, 9.488], [2.91, 0.003, 9.487], [5.837, 0.002, 9.485], [7.325, 5.92, 8.089], [2.93, 8.458, 8.089], [5.86, 3.383, 8.089], [1.465, 5.92, 8.089], [4.395, 5.92, 8.089], [7.325, 0.846, 8.089], [2.93, 3.383, 8.089], [5.86, -1.692, 8.089], [1.465, 0.846, 8.089], [4.395, 0.846, 8.089], [5.86, 8.458, 8.089], [1.465, 10.995, 8.089], [4.395, 10.995, 8.089], [2.93, 10.149, 6.539], [5.86, 10.149, 6.539], [1.465, 7.612, 6.539], [4.395, 7.612, 6.539], [7.325, 7.612, 6.539], [2.93, 5.074, 6.539], [5.86, 5.074, 6.539], [1.465, 2.537, 6.539], [4.395, 2.537, 6.539], [7.325, 2.537, 6.539], [0.0, -0.0, 6.539], [2.93, -0.0, 6.539], [5.86, -0.0, 6.539], [7.326, 5.921, 5.5], [2.931, 8.458, 5.5], [5.861, 3.384, 5.5], [1.466, 5.921, 5.5], [4.396, 5.921, 5.5], [7.326, 0.846, 5.5], [2.931, 3.384, 5.5], [5.861, -1.691, 5.5], [1.466, 0.846, 5.5], [4.396, 0.846, 5.5], [5.861, 8.458, 5.5], [1.466, 10.995, 5.5], [4.396, 10.995, 5.5], [5.038, 3.781, 14.759], [2.335, 3.775, 14.768], [6.964, 1.226, 14.804], [5.781, 6.363, 14.771], [3.088, 6.355, 14.792], [7.728, 3.799, 14.786], [6.691, 8.877, 14.739], [3.93, 8.89, 14.742], [1.181, 8.897, 14.753], [7.631, 11.377, 14.761], [4.887, 11.389, 14.745], [2.129, 11.4, 14.74], [4.268, 1.218, 14.809], [3.028, 13.904, 14.789], [5.984, 2.521, 17.042], [3.272, 2.516, 17.031], [0.556, 2.509, 17.024], [6.794, 5.072, 17.019], [4.081, 5.066, 17.029], [1.371, 5.062, 17.043], [7.637, 7.608, 17.003], [4.912, 7.613, 17.01], [2.189, 7.614, 17.016], [8.498, 10.122, 17.008], [5.77, 10.13, 17.0], [3.041, 10.137, 16.999], [6.624, 12.653, 17.022], [3.9, 12.654, 17.017], [5.036, 3.788, 19.281], [2.315, 3.788, 19.281], [6.919, 1.25, 19.281], [5.873, 6.325, 19.281], [3.152, 6.325, 19.281], [7.756, 3.788, 19.281], [6.71, 8.862, 19.281], [3.989, 8.862, 19.281], [1.269, 8.862, 19.281], [7.547, 11.399, 19.281], [4.826, 11.399, 19.281], [2.106, 11.399, 19.281], [4.199, 1.25, 19.281], [2.943, 13.937, 19.281], [5.978, 2.519, 21.516], [3.257, 2.519, 21.516], [0.536, 2.519, 21.516], [6.815, 5.056, 21.516], [4.094, 5.056, 21.516], [1.374, 5.056, 21.516], [7.652, 7.593, 21.516], [4.931, 7.593, 21.516], [2.211, 7.593, 21.516], [8.489, 10.131, 21.516], [5.768, 10.131, 21.516], [3.048, 10.131, 21.516], [6.605, 12.668, 21.516], [3.885, 12.668, 21.516]]}, "run_times": ["search of a film's placings with PET-MAD (134 atoms): 68 s on 16 vCPUs (AMD EPYC).", "r²SCAN+rVV10 relaxation of a slab, 5 runs (56 to 134 atoms): 58 to 764 s each on 16 vCPUs (AMD EPYC, Intel Xeon)."]}